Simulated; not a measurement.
{"formula": "Sc3RhIn2", "space_group": "Cmmm", "property": "orbital make-up of the electronic states", "method": {"name": "r²SCAN, with Löwdin's projections of the states", "program": "our DFT code", "known_error": "In our tests on 61 crystals, our DFT code and VASP agreed within 0.05 eV on a centre and 1 point on a share nine times in ten, but another choice of orbitals often changes a share by 10 to 60% of itself, and typically moves a centre by 0.1 eV, or by 0.3 for an early metal's d and 0.7 for a metal's p."}, "notes": ["Our DFT code projects the states on free atoms' orbitals, made orthogonal by Löwdin's method, and our own script averages over energy, so counts and shares are approximate.", "A shell's centre is the mean energy of the middle 80% of its filled states, over all its element's atoms, and its marks are the means around their 10% and 90% points. Its count includes its share of the bonds, so a formally empty shell has one too.", "Energies are from the Fermi level, and states are counted down to −12 eV, or −17 for Sc 3d, In 5s and In 5p. A shell may have gaps between its marks, so its centre is a mean and needn't be a level. Weight in a distant band can pull a mark far out, and the centre too.", "Densities of states are of both spins, and are converged to about 5%, except beside narrow peaks and in dips. Those at the Fermi level are averaged over about 0.1 eV, so beside a steep edge they take in its tail.", "The rest of the states lies in shells that aren't named, such as most elements' outer s, or in no orbital, as between the atoms. Most metals' empty p shells aren't projected on, so their neighbours' counts and shares take in part of that weight.", "The d shell of Sc is wide enough to take in part of the neighbours' states, so its weight in the filled states and at the Fermi level can be too high.", "These states are calculated without spin–orbit coupling, which would split In 5p."], "structure": {"cell": {"a": 4.814, "b": 14.63, "c": 6.972}, "sites": [["Sc", "4k", 0, 0, 0.2389], ["Sc", "8n", 0, 0.3246, 0.2183], ["Rh", "4i", 0, 0.1464, 0], ["In", "2b", 0.5, 0, 0], ["In", "2c", 0.5, 0, 0.5], ["In", "4j", 0, 0.1654, 0.5]], "relaxed_in": "r²SCAN", "starting_structure": "a calculated one from the Alexandria database"}, "values": {"filled_shells": {"Sc 3d": {"electrons_per_atom": 1.8, "centre_eV": -2.0, "lower_mark_eV": -4.6, "upper_mark_eV": -0.4}, "Rh 4d": {"electrons_per_atom": 8.4, "centre_eV": -2.66, "lower_mark_eV": -3.4, "upper_mark_eV": -1.4}, "In 5s": {"electrons_per_atom": 1.2, "centre_eV": -6.14, "lower_mark_eV": -8.0, "upper_mark_eV": -2.7}, "In 5p": {"electrons_per_atom": 2.5, "centre_eV": -2.65, "lower_mark_eV": -5.8, "upper_mark_eV": -0.7}}, "states_at_the_fermi_level_per_eV_per_atom": 0.57, "mean_states_per_eV_per_atom_in_ranges_from_the_fermi_level": {"−1.5 to 0 eV": 0.53, "−0.3 to 0 eV": 0.44, "0 to 0.3 eV": 0.67, "0 to 1.5 eV": 1.05}, "shares_at_the_fermi_level_percent": {"Sc 3d": 59, "In 5p": 18, "Rh 4d": 15, "In 5s": 2, "the rest": 7}, "states_at_the_fermi_level_per_eV_per_atom_of_its_element": {"Sc 3d": 0.67, "Rh 4d": 0.5, "In 5s": 0.029, "In 5p": 0.31}}, "ground_state": {"method": "r²SCAN", "program": "our DFT code", "energy_above_hull_meV_per_atom": 62, "magnetic_order": "none"}, "notes_on_the_results": {"notes": ["Within 1.5 eV of the Fermi level the density of states, per eV and atom and averaged over about 0.1 eV, is highest (1.76) at the upper end of that range. Within 1.5 eV of the Fermi level it is lowest (0.43) at −0.15 eV."]}, "run_times": {"this_property": ["Our DFT code, r²SCAN single point with density of states (12 atoms, 320 k-points, 1,960-point k-mesh for the density of states): 74 s on 16 vCPUs (Intel Xeon)."]}}